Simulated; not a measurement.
{"fragment": "CO", "formula": "CO", "face": "NbSi₂(10-12)", "about": "Part of a network of reactions for the thermal atomic layer deposition of NbSi2 on itself. The slab was cut from the crystal at rev-vdW-DF2's lattice (a = 4.810, c = 6.607 Å), and is 7.6 Å thick, with its lowest 52% of atoms held and Si outermost. In rev-vdW-DF2 it had the lowest surface energy, by only 1 to 3%, of 24 endings of 6 low-index faces that aren't polar, each in its smallest cell, at chemical potentials midway between those of the film's equilibria with its two neighbouring solids. In rev-vdW-DF2's tests of this slab with Cl, CO and an adatom, a finer k-mesh than the energies' moved an energy of adsorption by up to 0.006 eV (0.5%), a wider cell (where the site was the same) by 0.01 eV (1.0%), and more held layers by 0.03 eV (2.5%), where the percentages are of those energies' mean size.", "method": "Plane-wave PAW DFT. rev-vdW-DF2 made the structures and vibrations, from starts that learned potentials proposed, and r²SCAN+rVV10, optB88-vdW and RPBE are single points on those structures. optB88-vdW is close kin to rev-vdW-DF2, so their agreement shows little, and RPBE has no dispersion, so it binds large fragments too weakly. A star marks what is adsorbed. Each fragment is alone in its cell on a clean face, where a film that grows is crowded and rough. Energies are electronic, with no zero-point energy unless they say so. The slab is Nb27Si60, with its lowest 45 atoms held, in a cell of 1.53 nm² by 22.5 Å, with a dipole correction. Its k-mesh is 2×2 shifted for structures and 3×3 shifted for energies, which are extrapolated from a Gaussian smearing of 0.2 eV. Each energy had a search for lower electronic states. rev-vdW-DF2's also tested for a magnet, and the other methods have spin only where it found one. Free molecules and solids were relaxed in rev-vdW-DF2 too, in cells and meshes of their own, and each method has one cutoff for them and the slab. Atoms count as bonded within 1.22 times the sum of their covalent radii plus 0.1 Å, and hollows of different stacking aren't told apart. Wavenumbers are with the slab held still, so by the reduced mass the stretch of a bond to one of its atoms is too low, by up to about half where that atom is much the lighter.", "search": "The learned potential PET-MAD relaxed 40 starts, which were made by docking it at random sites. It then tried 16 changes to the lowest. Another learned potential relaxed 48 more starts. DFT relaxed 4 of the proposed structures.", "known_errors": ["Against 9 binding energies of H, O and small molecules on Ru, Rh and Ir, derived from measurements, the mean absolute error was 0.33 eV (29% of the mean size) in rev-vdW-DF2, 0.49 (43%) in r²SCAN+rVV10, 0.33 (29%) in optB88-vdW and 0.29 (25%) in RPBE. In rev-vdW-DF2, all of them were too strong. RPBE's error is mostly that of NH₃ and two alkanes, which it binds too weakly or not at all. In rev-vdW-DF2, 7 differences between them of over 0.2 eV (0.61 on average) were 25% off, and 100% had the right sign. So rev-vdW-DF2 missed our pass mark (0.2 eV and 25%, with differences under 50% off and 85% right in sign). Trends between faces are barely tested. No measured case had a halogen, a precursor or a large ligand, or was on Mo or a compound.", "A random 75 early fragments were searched again, about three times as hard and from another seed. In rev-vdW-DF2 that found a state over 0.1 eV lower (3% of a mean formation energy) in 6 of them, by at most 0.8 eV. The larger ones among them had had about 50 to 65 starts on PET-MAD, where later ones have 112."], "adsorption_energy_eV": {"reaction": "CO(g) → CO*", "rev-vdW-DF2": -1.41, "r²SCAN+rVV10": -1.46, "optB88-vdW": -1.37, "RPBE": -1.02, "range": "0.44 eV, 33% of their mean size (0.09 eV without RPBE)", "signs": "agree"}, "formation_energy_eV": {"reaction": "CH4(g) + H2O(g) → CO* + 3 H2(g)", "rev-vdW-DF2": 1.34, "r²SCAN+rVV10": 1.61, "optB88-vdW": 1.26, "RPBE": 1.7, "range": "0.44 eV, 30% of their mean size (0.35 eV without RPBE)", "signs": "agree"}, "desorption": {"about": "Whole, by detailed balance with an ideal gas, assuming that every collision sticks with no barrier, on 15 sites a nm². It may react sooner. The adsorbate's atoms vibrate harmonically on a rigid slab, with imaginary modes and those under 50 cm⁻¹ raised to that, which understates the entropy of what is loosely bound.", "°C": [200, 300, 400], "rev-vdW-DF2_zero_point_change_on_adsorbing_eV": 0.07, "free_energy_of_adsorption_at_10_Pa_eV": {"rev-vdW-DF2": [-0.27, -0.05, 0.18], "r²SCAN+rVV10": [-0.32, -0.09, 0.13], "optB88-vdW": [-0.23, 0.0, 0.22], "RPBE": [0.12, 0.34, 0.57]}, "log10_rate_constant_per_s": {"rev-vdW-DF2": [1.3, 3.7, 5.4], "r²SCAN+rVV10": [0.8, 3.3, 5.1], "optB88-vdW": [1.7, 4.1, 5.8], "RPBE": [5.4, 7.2, 8.4], "range": [4.6, 3.9, 3.3], "range_without_RPBE": [0.9, 0.8, 0.7]}}, "in_rev-vdW-DF2": {"bonded": "C to 1 Nb", "bonds_to_the_slab_Å": {"C1–Nb(s)": [2.13]}, "own_bonds_Å": {"C1–O2": 1.16}, "bader_charge_e": -0.37, "bader_charges_e": {"C1": 0.74, "O2": -1.1}, "work_function_eV": {"clean": 4.98, "with_it": 5.03}, "d_band_centre_of_the_bonded_atoms_when_clean_eV": 0.64, "largest_move_of_a_slab_atom_Å": 0.09, "wavenumbers_cm-1": "45 69 344 381 404 1946", "poses_and_their_eV_above_it_on_the_structures_mesh": [["C to 1 Nb", 0.0], ["C to 1 Nb", 0.07]], "structure_Å": "C1 0.00 0.00 1.44; O2 -0.10 0.13 2.58; Nb(s) 0.20 -0.28 -0.66"}, "run_times": ["a search for a fragment's poses with the learned potential PET-MAD (89 atoms): 279 s on 16 vCPUs (Intel Xeon).", "relaxations with a learned potential, and not DFT (89 atoms): 6 s on one shared H100.", "rev-vdW-DF2 relaxation of a slab, 5 runs (87 to 89 atoms): 33 to 556 s each on 16 vCPUs (AMD EPYC, Intel Xeon).", "rev-vdW-DF2 single point on a slab, with a search for lower electronic states, 3 runs (87 to 89 atoms): 16 to 1,220 s each on 16 vCPUs (AMD EPYC, Intel Xeon).", "r²SCAN+rVV10 single point on a slab, with a search for lower electronic states, 2 runs (87 to 89 atoms): 126 to 198 s each on 16 vCPUs (AMD EPYC, Intel Xeon).", "optB88-vdW single point on a slab, with a search for lower electronic states, 2 runs (87 to 89 atoms): 36 to 301 s each on 16 vCPUs (AMD EPYC, Intel Xeon).", "RPBE single point on a slab, with a search for lower electronic states, 2 runs (87 to 89 atoms): 31 to 47 s each on 16 vCPUs (AMD EPYC, Intel Xeon).", "rev-vdW-DF2 force constants of an adsorbate by finite differences in the DFT code (89 atoms): 186 s on 16 vCPUs (AMD EPYC)."]}